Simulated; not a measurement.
{"formula": "In2CrVO6", "space_group": "R3", "property": "dielectric response", "method": {"name": "r²SCAN+U (U = 1 eV on Cr and 1 eV on V) finite displacements for the vibrations and the Born charges, by forces and Berry phases, and HSE06 perturbation theory for the electronic permittivity, at 0 K, in its magnetic order", "program": "dft", "known_error": "In our tests of this method on magnetic insulators in which HSE06 gave a value, most of them with a U, the electronic permittivity was typically 5% from the measured one (12 crystals, whose mean errors reached 10%), and the static one typically 7% (15, many measured at room temperature, whose mean errors reached 21%)."}, "notes": ["Perturbation theory here doesn't take r²SCAN with spin, so the electronic permittivity is HSE06's, on the same structure.", "The indices and the reflectance, at normal incidence, hold well below the gap and above the vibrations, and the polarisability is by Clausius and Mossotti's relation. A single permittivity is a mean over directions, and the single index and the reflectance follow from the mean electronic permittivity. The principal indices are listed lowest first, and the birefringence is their spread.", "Tensors have x along a and y in the plane of a and b, and a Born tensor is that of the atom at its site's listed position, with a row for each direction of the field. An element's sites are numbered in the structure's order.", "The listed frequencies are harmonic, at Γ and transverse, with each degenerate set given once. Stability away from Γ wasn't calculated.", "The static permittivity is for a cell that keeps its shape, so it leaves out any part from a piezoelectric strain.", "The remaining notes are on the crystal's structure and ground state.", "In our tests on oxides, the gap in r²SCAN with a U missed measured ones by 0.5 eV on average, and was about as often too wide as too narrow.", "r²SCAN+U can choose the wrong magnetic order, or give one to a crystal that really has none."], "caution": "Some of these results are doubtful; see the notes after them.", "values": {"static_permittivity": 14.4, "electronic_permittivity": 4.71, "ionic_permittivity": 9.65, "refractive_index": 2.17, "principal_refractive_indices": [2.125, 2.194, 2.194], "birefringence": 0.069, "reflectance_below_the_gap": 0.136, "electronic_polarisability_Å3_per_formula_unit": 14.8, "static_permittivity_tensor": [[13.7, 0, 0], [0, 13.7, 0], [0, 0, 15.7]], "electronic_permittivity_tensor": [[4.81, 0, 0], [0, 4.81, 0], [0, 0, 4.51]], "born_charges_e": [{"site": "In1", "mean": 3.45, "tensor": [[3.54, 0, 0], [0, 3.54, 0], [0, 0, 3.27]]}, {"site": "In2", "mean": 3.42, "tensor": [[3.47, -0.12, 0], [0.12, 3.47, 0], [0, 0, 3.32]]}, {"site": "Cr", "mean": 3.37, "tensor": [[3.36, -0.02, 0], [0.02, 3.36, 0], [0, 0, 3.4]]}, {"site": "V", "mean": 3.77, "tensor": [[3.79, 0.21, 0], [-0.21, 3.79, 0], [0, 0, 3.73]]}, {"site": "O1", "mean": -2.25, "tensor": [[-2.36, 0.22, -0.26], [0.28, -2.11, 0.63], [-0.39, 0.66, -2.29]]}, {"site": "O2", "mean": -2.42, "tensor": [[-1.94, 0.1, 0.23], [0.1, -3.03, -0.76], [0.44, -0.75, -2.29]]}], "infrared_active_frequencies_cm-1": [144, 177, 193, 234, 265, 314, 324, 346, 363, 411, 414, 464, 488, 504, 514, 573, 587, 644], "permittivity_that_each_adds": [0.02, 0.07, 1.17, 1.12, 1.03, 0.43, 1.42, 0.01, 0.31, 0.0, 0.42, 2.65, 0.72, 0.08, 0.2, 0.0, 0.0, 0.0], "other_optical_frequencies_cm-1": [], "highest_polar_longitudinal_frequency_cm-1": 684}, "structure": {"cell": {"a": 5.28, "c": 13.884}, "sites": [["In", "3a", 0, 0, 0], ["In", "3a", 0, 0, 0.499], ["Cr", "3a", 0, 0, 0.7122], ["V", "3a", 0, 0, 0.2145], ["O", "9b", 0.0534, 0.7042, 0.7842], ["O", "9b", 0.0547, 0.3533, 0.2852]], "relaxed_in": "r²SCAN+U (U = 1 eV on Cr and 1 eV on V)", "starting_structure": "a calculated one from the Alexandria database"}, "ground_state": {"method": "r²SCAN+U", "program": "dft", "energy_above_hull_meV_per_atom": 46, "magnetic_order": "ferromagnetic", "kind_of_order_is_decided_in_this_method": false}, "notes_on_the_results": {"notes": ["Of the 9.65 that the ions add to the mean permittivity, 2.65 comes from the vibration at 464 cm⁻¹ (kinetic energy 77% O and 16% Cr), 1.42 from that at 324 cm⁻¹ (52% V and 44% O) and 1.17 from that at 193 cm⁻¹ (45% In, 25% O, 16% Cr and 14% V). The polar vibrations' mean frequency, weighted by what each adds and taken over inverse squares, is 301 cm⁻¹.", "The lowest optical vibration's kinetic energy is 89% In, and the highest one's 100% O.", "Where the gap without exact exchange is narrow or closed, as it is here, HSE06's electronic permittivity can be far off.", "For comparison, the crystal was relaxed again and calculated wholly in PBEsol, with a U of 2.8 eV on Cr and 2.4 eV on V. Its volume there is 0.5% smaller. Its gap on the k-mesh is then 1.05 eV. That gives a mean electronic permittivity of 6.07 and a static one of 16.0, with the lowest vibration at 139 cm⁻¹. That relaxation, and any run in PBEsol with phonons or Berry phases, count in this record's times, but not in its values.", "The remaining notes are on the crystal's structure and ground state.", "The magnetic order is undecided, since the lowest states are too close to rank with confidence.", "The gap depends on the order: in r²SCAN+U and on the same k-points, another state, with opposed spins and no net moment, has a gap that is 0.05 eV wider."]}, "run_times": {"this_property": ["r²SCAN+U finite-difference Γ-point phonons with their ground state (10 atoms, 5×5×5 k-mesh, spin-polarised): 3.2 min on 16 vCPUs (Intel Xeon).", "r²SCAN+U single point with Berry-phase polarisation (10 atoms, 6×6×6 k-mesh, spin-polarised): 42 s on 4 vCPUs (Intel Xeon).", "r²SCAN+U single point with Berry-phase polarisation, 20 runs (10 atoms, 6×6×6 k-mesh, spin-polarised): 15 to 57 s each on 16 vCPUs, summing to 10 min.", "HSE06 single point (10 atoms, 50 k-points, spin-polarised): 72 s on 16 vCPUs (Intel Xeon).", "HSE06 DFPT permittivity and Born charges with their ground state (10 atoms, 50 k-points, further k-points of its own for the field's response, spin-polarised): 4.9 min on 16 vCPUs (Intel Xeon).", "PBEsol+U single point, 5 runs (10 atoms, spin-polarised): from 7 s (4×4×4 k-mesh, light settings) to 26 s (7×7×7 k-mesh) on 4 vCPUs (AMD EPYC), summing to 66 s.", "PBEsol+U search for the lowest filling of the orbitals, 2 runs (10 atoms, 3×3×3 k-mesh, spin-polarised, light settings): 5 to 26 s each on 4 vCPUs (AMD EPYC).", "PBEsol+U relaxation (10 atoms, 98 k-points, spin-polarised, 5 steps): 19 s on 4 vCPUs (AMD EPYC).", "PBEsol+U single point with band energies (10 atoms, 7×7×7 k-mesh, bands at 92 k-points, spin-polarised): 23 s on 16 vCPUs (AMD EPYC).", "PBEsol+U single point with band energies, 2 runs (10 atoms, 7×7×7 k-mesh, spin-polarised): 24 s (bands at 15 k-points) and 32 s (bands at 33 k-points) on 4 vCPUs (AMD EPYC).", "PBEsol+U DFPT Γ-point phonons, permittivity and Born charges with their ground state (10 atoms, 6×6×6 k-mesh, further k-points of its own for the field's response, spin-polarised): 2.1 min on 16 vCPUs (Intel Xeon).", "Together these used 6.1 vCPU-hours."]}}